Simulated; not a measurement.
{"material": "amorphous Y₀.₈Al₀.₂O₁.₅ on Si₃Ge", "family": "amorphous insulators on silicon, germanium and other cubic channels", "design": {"channel": "Si3Ge", "host": "Y", "guest": "Al", "share": 0.2, "nitrogen": 0}, "what": "one periodic stack of amorphous Y₀.₈Al₀.₂O₁.₅ and Si₃Ge(001), with two interfaces", "formula": "Al9Y37Ge24O85Si64", "method": "A stack is periodic, with two abrupt interfaces on Si₃Ge(001), and has no native oxide, interlayer, hydrogen or fixed charge. The insulator has just enough extra anions to take the electrons of the faces' cut bonds. The channel is an unstrained, ordered cell of eight atoms, and not a random alloy. The insulator was melted and quenched between the faces by the learned potential PET-MAD, with every mass set to 25 u, under restraints that keep the channel whole, its back bonds free of anions, the anions apart and the film unpolarised. Then r²SCAN relaxed it for up to about eight steps at one k-point, with the channel's inner planes held, and lined up the two sides by the potentials at their atoms. The insulator's edges are medians over 6 cells of the glass alone, which PET-MAD quenched and r²SCAN relaxed. They are from PBE0 with 1/ε∞ of exact exchange, in one snapshot of PET-MAD's zero-point and 300 K vibrations. The channel's edges are HSE06's at r²SCAN's lattice, with the valence edge raised as spin–orbit coupling raises r²SCAN's. The code is our DFT code, but for the channel's lattice and spin–orbit shift and the glass's ε∞, which are VASP's.", "check_against_measurements": {"summary": "This method failed its check, against internal photoemission from one group on 12 channels and photoemission from seven groups on silicon. Between channels, a change in the insulator's conduction edge over the channel's valence edge was 0.68 eV off (root mean square), where 0.5 was allowed and predicting no change gives 0.70. A change of insulator was 0.69 eV off for electrons, against 0.64, and 0.87 for holes, against 0.92. Without silica, both were about twice as far off as predicting no change. Against internal photoemission, the conduction edges of insulators other than silica lay 0.5 eV too low on silicon, on average, and 0.5 eV too high on germanium. Barriers for holes were 0.7 eV too high on average, and Al₂O₃'s and HfO₂'s on silicon 0.9 to 2.3 eV too high. Nine of the alloy channels weren't compared, SiGe among them. The channel's gap, which the barrier for electrons subtracts, is unchecked, as are the density, the permittivity and the bonds.", "properties": {}}, "caveats": ["The potential feels no long-range field, and it sets where the ions near the interface end up, and so the interface's dipole. Melting eight pairs again in r²SCAN moved their mean barriers by up to 0.7 eV, and the standard errors leave that out.", "A stack has a gap if r²SCAN gives it over 0.3 eV at its one k-point. The others are averaged in, and the mean is unsound if they are the majority.", "By our own rule, a cell is partly crystallised if its cations' strongest Bragg peak is over half a perfect crystal's. Glassy ones have 0.15 to 0.4 of it, and some lie between.", "The hybrid's gaps of these glasses can miss those of real films by about 2 eV either way. Silica's is 9.9 eV against a measured 8.9 (Afanas'ev and Stesmans, 2000)."], "against_photoemission": "This very pair wasn't compared. In the check's Y₂O₃ on Si, the insulator's conduction edge over the channel's valence edge is 0.13 eV below the median of 2 series of measurements (whose values span 0.4 eV), and the barrier for holes is 0.14 eV below the median of 2 series of measurements (whose values span 0.8 eV). This design may miss by another amount.", "this_stack": {"electron_barrier_ev": 2.309, "hole_barrier_ev": 2.867, "r2scan_gap_at_one_k_point_ev": 0.237}, "mean_of_all_stacks": {"electron_barrier_ev": 2.164, "hole_barrier_ev": 3.016, "percent_with_a_gap": 90.0}, "partly_crystallised": false, "strongest_bragg_peak_of_the_cations": 0.286, "mean_atom_of_the_channel_faces": {"bonds_to_insulator_anions": 2.062, "bonds_to_insulator_cations": 0.0, "bonds_along_the_face": 0.0, "share_with_under_four_bonds": 0.062}, "largest_force_left_ev_angstrom": 0.153, "quench_ps": 14.1, "structure_from_learned_potential": {"lattice_angstrom": [[10.99, 0.0, 0.0], [0.0, 10.99, 0.0], [0.0, 0.0, 30.736]], "sites_fractional": [["Si", 0.9951, 0.972, 0.4527], ["Si", 0.3023, 0.287, 0.4488], ["Si", 0.9701, 0.4808, 0.4569], ["Si", 0.2845, 0.7629, 0.448], ["Si", 0.4773, 0.9824, 0.4506], ["Si", 0.7759, 0.263, 0.444], ["Si", 0.5125, 0.4903, 0.4426], ["Si", 0.7725, 0.7805, 0.4502], ["Ge", 0.1292, 0.3811, 0.4117], ["Si", 0.385, 0.132, 0.4037], ["Ge", 0.1317, 0.866, 0.406], ["Si", 0.392, 0.6291, 0.4016], ["Ge", 0.6342, 0.365, 0.3993], ["Si", 0.8947, 0.1226, 0.4057], ["Ge", 0.6258, 0.8801, 0.4054], ["Si", 0.8786, 0.6279, 0.4082], ["Si", 0.0097, 0.2533, 0.3604], ["Ge", 0.2509, 0.0037, 0.3596], ["Si", 0.0006, 0.7479, 0.3597], ["Ge", 0.2519, 0.5039, 0.36], ["Si", 0.5018, 0.2478, 0.3558], ["Ge", 0.756, 0.0062, 0.3595], ["Si", 0.5077, 0.7552, 0.3571], ["Ge", 0.756, 0.5069, 0.3582], ["Si", 0.1236, 0.1264, 0.3129], ["Si", 0.3764, 0.3736, 0.3129], ["Si", 0.1236, 0.6264, 0.3129], ["Si", 0.3764, 0.8736, 0.3129], ["Si", 0.6236, 0.1264, 0.3129], ["Si", 0.8764, 0.3736, 0.3129], ["Si", 0.6236, 0.6264, 0.3129], ["Si", 0.8764, 0.8736, 0.3129], ["Si", 0.9986, 0.0014, 0.2692], ["Si", 0.2514, 0.2486, 0.2692], ["Si", 0.9986, 0.5014, 0.2692], ["Si", 0.2514, 0.7486, 0.2692], ["Si", 0.4986, 0.0014, 0.2692], ["Si", 0.7514, 0.2486, 0.2692], ["Si", 0.4986, 0.5014, 0.2692], ["Si", 0.7514, 0.7486, 0.2692], ["Ge", 0.1236, 0.3736, 0.2245], ["Si", 0.3764, 0.1264, 0.2245], ["Ge", 0.1236, 0.8736, 0.2245], ["Si", 0.3764, 0.6264, 0.2245], ["Ge", 0.6236, 0.3736, 0.2245], ["Si", 0.8764, 0.1264, 0.2245], ["Ge", 0.6236, 0.8736, 0.2245], ["Si", 0.8764, 0.6264, 0.2245], ["Si", 0.9986, 0.2486, 0.1788], ["Ge", 0.2514, 0.0014, 0.1788], ["Si", 0.9986, 0.7486, 0.1788], ["Ge", 0.2514, 0.5014, 0.1788], ["Si", 0.4986, 0.2486, 0.1788], ["Ge", 0.7514, 0.0014, 0.1788], ["Si", 0.4986, 0.7486, 0.1788], ["Ge", 0.7514, 0.5014, 0.1788], ["Si", 0.1236, 0.1264, 0.1341], ["Si", 0.3764, 0.3736, 0.1341], ["Si", 0.1236, 0.6264, 0.1341], ["Si", 0.3764, 0.8736, 0.1341], ["Si", 0.6236, 0.1264, 0.1341], ["Si", 0.8764, 0.3736, 0.1341], ["Si", 0.6236, 0.6264, 0.1341], ["Si", 0.8764, 0.8736, 0.1341], ["Si", 0.9903, 0.0096, 0.0895], ["Si", 0.2531, 0.2462, 0.0909], ["Si", 0.998, 0.5005, 0.09], ["Si", 0.2521, 0.7508, 0.0899], ["Si", 0.4974, 0.003, 0.0882], ["Si", 0.7468, 0.2525, 0.0865], ["Si", 0.5005, 0.5026, 0.0894], ["Si", 0.755, 0.7458, 0.0913], ["Ge", 0.1293, 0.3743, 0.048], ["Si", 0.3742, 0.1327, 0.0418], ["Ge", 0.1161, 0.8757, 0.0487], ["Si", 0.3831, 0.6326, 0.0451], ["Ge", 0.6173, 0.3789, 0.0401], ["Si", 0.8763, 0.1387, 0.039], ["Ge", 0.613, 0.8571, 0.0477], ["Si", 0.8771, 0.6243, 0.0449], ["Si", 0.0217, 0.2582, 0.9948], ["Ge", 0.2128, 0.0232, 0.0011], ["Si", 0.9951, 0.7591, 0.0001], ["Ge", 0.2496, 0.5062, 0.0005], ["Si", 0.4678, 0.2777, 0.9939], ["Ge", 0.7619, 0.9692, 0.0031], ["Si", 0.4971, 0.7317, 0.9858], ["Ge", 0.729, 0.5276, 0.9869], ["O", 0.131, 0.2848, 0.5985], ["O", 0.4739, 0.4085, 0.8748], ["Al", 0.546, 0.9218, 0.9161], ["O", 0.5158, 0.9429, 0.7959], ["Y", 0.654, 0.9329, 0.5478], ["Y", 0.3675, 0.5546, 0.7078], ["O", 0.0578, 0.6653, 0.8018], ["O", 0.6188, 0.0447, 0.8738], ["O", 0.2487, 0.7273, 0.5896], ["O", 0.9261, 0.2642, 0.6485], ["Y", 0.3059, 0.3757, 0.6078], ["Y", 0.2333, 0.5818, 0.8254], ["O", 0.4832, 0.4048, 0.5664], ["Y", 0.256, 0.7748, 0.9186], ["Y", 0.0883, 0.3997, 0.7625], ["O", 0.6233, 0.7891, 0.8917], ["Y", 0.4211, 0.8738, 0.7249], ["Y", 0.5457, 0.5859, 0.9012], ["O", 0.1004, 0.1366, 0.9781], ["Y", 0.8767, 0.2365, 0.8238], ["O", 0.6562, 0.4498, 0.9395], ["Y", 0.6381, 0.4518, 0.6137], ["Y", 0.493, 0.2139, 0.5346], ["O", 0.1963, 0.5418, 0.8955], ["Y", 0.8065, 0.9295, 0.7467], ["Y", 0.9701, 0.8189, 0.8321], ["O", 0.121, 0.0096, 0.6877], ["O", 0.7214, 0.206, 0.4893], ["O", 0.9904, 0.9018, 0.7652], ["Y", 0.7614, 0.1592, 0.63], ["Y", 0.1619, 0.156, 0.5448], ["O", 0.2339, 0.5017, 0.6573], ["O", 0.9166, 0.2994, 0.7582], ["O", 0.2875, 0.1112, 0.8008], ["O", 0.4498, 0.0628, 0.709], ["O", 0.8617, 0.3784, 0.4577], ["O", 0.8321, 0.0344, 0.5503], ["Y", 0.1281, 0.0452, 0.7586], ["Al", 0.7702, 0.0353, 0.8963], ["O", 0.8957, 0.6668, 0.8723], ["O", 0.5554, 0.8269, 0.6726], ["O", 0.3216, 0.2447, 0.6645], ["Al", 0.086, 0.5592, 0.659], ["O", 0.7243, 0.4983, 0.7532], ["Y", 0.9619, 0.3745, 0.5805], ["O", 0.5064, 0.6947, 0.7513], ["O", 0.3505, 0.932, 0.6265], ["O", 0.5346, 0.2101, 0.7989], ["O", 0.2061, 0.9493, 0.9503], ["O", 0.7055, 0.9742, 0.946], ["O", 0.8925, 0.9345, 0.8884], ["O", 0.775, 0.774, 0.7927], ["O", 0.633, 0.6678, 0.9735], ["O", 0.5278, 0.0286, 0.4976], ["O", 0.0794, 0.0222, 0.5902], ["Y", 0.1107, 0.6478, 0.5481], ["Y", 0.8037, 0.7646, 0.924], ["Al", 0.9759, 0.9526, 0.5539], ["O", 0.5923, 0.0921, 0.5861], ["Y", 0.5666, 0.4094, 0.8002], ["O", 0.7271, 0.8481, 0.6053], ["Y", 0.8301, 0.3837, 0.7014], ["O", 0.7445, 0.0202, 0.6818], ["Al", 0.2025, 0.2122, 0.8334], ["O", 0.997, 0.3436, 0.9535], ["O", 0.3611, 0.3778, 0.9784], ["O", 0.2235, 0.1932, 0.8898], ["O", 0.5145, 0.2168, 0.9497], ["O", 0.9812, 0.2357, 0.5282], ["O", 0.2336, 0.4866, 0.5532], ["Y", 0.329, 0.9272, 0.831], ["O", 0.3742, 0.8776, 0.4612], ["O", 0.7456, 0.5774, 0.5686], ["Y", 0.3871, 0.5641, 0.5265], ["O", 0.8796, 0.8797, 0.4614], ["O", 0.2469, 0.8786, 0.766], ["O", 0.9714, 0.4262, 0.8412], ["O", 0.2302, 0.3675, 0.8228], ["Al", 0.698, 0.8827, 0.6596], ["O", 0.884, 0.8578, 0.985], ["Y", 0.3822, 0.2193, 0.7423], ["O", 0.5741, 0.5497, 0.4869], ["Y", 0.6438, 0.2881, 0.9], ["O", 0.3991, 0.9209, 0.8949], ["O", 0.2467, 0.6881, 0.4914], ["O", 0.1673, 0.2361, 0.7351], ["Y", 0.6574, 0.6394, 0.7068], ["O", 0.1467, 0.8849, 0.8661], ["O", 0.9819, 0.8003, 0.5707], ["Al", 0.6509, 0.6389, 0.5293], ["O", 0.0582, 0.1357, 0.8288], ["O", 0.4974, 0.8731, 0.971], ["O", 0.2194, 0.5642, 0.754], ["O", 0.7589, 0.0663, 0.7981], ["O", 0.5132, 0.5716, 0.6546], ["O", 0.774, 0.5402, 0.6578], ["Y", 0.8624, 0.6915, 0.6205], ["O", 0.0123, 0.4807, 0.7021], ["Y", 0.4371, 0.0977, 0.6386], ["Y", 0.4245, 0.7453, 0.6222], ["Y", 0.1169, 0.1965, 0.6644], ["O", 0.3501, 0.1816, 0.5774], ["O", 0.7748, 0.2893, 0.5725], ["O", 0.0498, 0.7173, 0.6676], ["Y", 0.9986, 0.5099, 0.9093], ["O", 0.6322, 0.5803, 0.8376], ["O", 0.8475, 0.5807, 0.9512], ["O", 0.0131, 0.5528, 0.6066], ["O", 0.6671, 0.3015, 0.6602], ["Y", 0.1239, 0.741, 0.7363], ["O", 0.2948, 0.2133, 0.494], ["O", 0.823, 0.1818, 0.8955], ["O", 0.064, 0.7173, 0.9559], ["O", 0.5202, 0.7024, 0.5557], ["O", 0.7142, 0.7622, 0.4996], ["O", 0.7273, 0.3598, 0.8389], ["Y", 0.3028, 0.3684, 0.9056], ["O", 0.7919, 0.7821, 0.6898], ["O", 0.9968, 0.5226, 0.5057], ["O", 0.4035, 0.3995, 0.4653], ["O", 0.2998, 0.7483, 0.6883], ["O", 0.4466, 0.4055, 0.7444], ["O", 0.0483, 0.9941, 0.5022], ["Al", 0.6031, 0.0729, 0.8137], ["Y", 0.1608, 0.8712, 0.633], ["Y", 0.0835, 0.0503, 0.9033], ["O", 0.4109, 0.6673, 0.9471], ["Y", 0.5837, 0.7586, 0.8153], ["O", 0.3715, 0.7121, 0.8461], ["Y", 0.8254, 0.5491, 0.8162], ["Al", 0.8298, 0.1903, 0.5314]]}, "structure_after_r2scan": {"lattice_angstrom": [[10.99, 0.0, 0.0], [0.0, 10.99, 0.0], [0.0, 0.0, 30.736]], "sites_fractional": [["Si", 0.9885, 0.9718, 0.4524], ["Si", 0.2963, 0.2798, 0.4473], ["Si", 0.9646, 0.4826, 0.4511], ["Si", 0.281, 0.7599, 0.4468], ["Si", 0.4732, 0.9796, 0.4492], ["Si", 0.7717, 0.2641, 0.4437], ["Si", 0.5021, 0.4865, 0.4437], ["Si", 0.7701, 0.7774, 0.4488], ["Ge", 0.1258, 0.3781, 0.4108], ["Si", 0.3827, 0.1293, 0.4025], ["Ge", 0.1275, 0.8654, 0.4062], ["Si", 0.3885, 0.6264, 0.4013], ["Ge", 0.6294, 0.3668, 0.4], ["Si", 0.8905, 0.1233, 0.4058], ["Ge", 0.6227, 0.878, 0.405], ["Si", 0.8737, 0.6284, 0.4053], ["Si", 0.0075, 0.2516, 0.3598], ["Ge", 0.249, 0.0015, 0.3591], ["Si", 0.999, 0.7481, 0.3585], ["Ge", 0.2503, 0.5013, 0.3594], ["Si", 0.5006, 0.2471, 0.3556], ["Ge", 0.7546, 0.0047, 0.3592], ["Si", 0.5051, 0.7526, 0.3567], ["Ge", 0.7526, 0.5052, 0.3572], ["Si", 0.1236, 0.1264, 0.3129], ["Si", 0.3764, 0.3736, 0.3129], ["Si", 0.1236, 0.6264, 0.3129], ["Si", 0.3764, 0.8736, 0.3129], ["Si", 0.6236, 0.1264, 0.3129], ["Si", 0.8764, 0.3736, 0.3129], ["Si", 0.6236, 0.6264, 0.3129], ["Si", 0.8764, 0.8736, 0.3129], ["Si", 0.9986, 0.0014, 0.2692], ["Si", 0.2514, 0.2486, 0.2692], ["Si", 0.9986, 0.5014, 0.2692], ["Si", 0.2514, 0.7486, 0.2692], ["Si", 0.4986, 0.0014, 0.2692], ["Si", 0.7514, 0.2486, 0.2692], ["Si", 0.4986, 0.5014, 0.2692], ["Si", 0.7514, 0.7486, 0.2692], ["Ge", 0.1236, 0.3736, 0.2245], ["Si", 0.3764, 0.1264, 0.2245], ["Ge", 0.1236, 0.8736, 0.2245], ["Si", 0.3764, 0.6264, 0.2245], ["Ge", 0.6236, 0.3736, 0.2245], ["Si", 0.8764, 0.1264, 0.2245], ["Ge", 0.6236, 0.8736, 0.2245], ["Si", 0.8764, 0.6264, 0.2245], ["Si", 0.9986, 0.2486, 0.1788], ["Ge", 0.2514, 0.0014, 0.1788], ["Si", 0.9986, 0.7486, 0.1788], ["Ge", 0.2514, 0.5014, 0.1788], ["Si", 0.4986, 0.2486, 0.1788], ["Ge", 0.7514, 0.0014, 0.1788], ["Si", 0.4986, 0.7486, 0.1788], ["Ge", 0.7514, 0.5014, 0.1788], ["Si", 0.1236, 0.1264, 0.1341], ["Si", 0.3764, 0.3736, 0.1341], ["Si", 0.1236, 0.6264, 0.1341], ["Si", 0.3764, 0.8736, 0.1341], ["Si", 0.6236, 0.1264, 0.1341], ["Si", 0.8764, 0.3736, 0.1341], ["Si", 0.6236, 0.6264, 0.1341], ["Si", 0.8764, 0.8736, 0.1341], ["Si", 0.9915, 0.0056, 0.0892], ["Si", 0.2513, 0.2458, 0.091], ["Si", 0.9958, 0.5009, 0.0904], ["Si", 0.25, 0.7529, 0.0902], ["Si", 0.492, 0.0048, 0.0883], ["Si", 0.745, 0.2512, 0.0863], ["Si", 0.5012, 0.5017, 0.0893], ["Si", 0.7561, 0.7406, 0.091], ["Ge", 0.1218, 0.3689, 0.0488], ["Si", 0.364, 0.1255, 0.0406], ["Ge", 0.1101, 0.8676, 0.0471], ["Si", 0.3887, 0.6417, 0.0471], ["Ge", 0.6095, 0.3707, 0.0389], ["Si", 0.8726, 0.1322, 0.0394], ["Ge", 0.6174, 0.8637, 0.0504], ["Si", 0.8687, 0.6145, 0.0437], ["Si", 0.018, 0.2482, 0.9964], ["Ge", 0.2044, 0.0127, 0.999], ["Si", 0.9843, 0.7502, 0.9999], ["Ge", 0.2483, 0.5067, 0.0045], ["Si", 0.4532, 0.2707, 0.9942], ["Ge", 0.7579, 0.9639, 0.0007], ["Si", 0.481, 0.7184, 0.9836], ["Ge", 0.7127, 0.5162, 0.9868], ["O", 0.1161, 0.2773, 0.5992], ["O", 0.4513, 0.3958, 0.8729], ["Al", 0.5315, 0.9077, 0.9152], ["O", 0.5013, 0.9292, 0.7947], ["Y", 0.64, 0.9203, 0.5471], ["Y", 0.3578, 0.5496, 0.7068], ["O", 0.0309, 0.6411, 0.7993], ["O", 0.6031, 0.0326, 0.8721], ["O", 0.2626, 0.6939, 0.5837], ["O", 0.9101, 0.2398, 0.6499], ["Y", 0.2925, 0.3655, 0.6067], ["Y", 0.2096, 0.5641, 0.824], ["O", 0.4707, 0.398, 0.5678], ["Y", 0.2384, 0.7595, 0.9159], ["Y", 0.0872, 0.3892, 0.751], ["O", 0.6066, 0.7752, 0.8908], ["Y", 0.4066, 0.8617, 0.7242], ["Y", 0.5286, 0.5699, 0.8997], ["O", 0.0972, 0.1306, 0.9768], ["Y", 0.8655, 0.2298, 0.8267], ["O", 0.6395, 0.4387, 0.9377], ["Y", 0.628, 0.4403, 0.6125], ["Y", 0.4789, 0.2089, 0.5329], ["O", 0.185, 0.5239, 0.8951], ["Y", 0.7878, 0.9183, 0.7471], ["Y", 0.9499, 0.8008, 0.8306], ["O", 0.1123, 0.975, 0.6861], ["O", 0.7145, 0.2065, 0.4886], ["O", 0.9729, 0.8855, 0.7637], ["Y", 0.7406, 0.1461, 0.6306], ["Y", 0.1479, 0.1576, 0.5424], ["O", 0.2261, 0.4922, 0.6564], ["O", 0.902, 0.3442, 0.7677], ["O", 0.2676, 0.0991, 0.7983], ["O", 0.4305, 0.0478, 0.7062], ["O", 0.8584, 0.3788, 0.4571], ["O", 0.822, 0.0271, 0.5509], ["Y", 0.1124, 0.0256, 0.757], ["Al", 0.7548, 0.0234, 0.8944], ["O", 0.8763, 0.655, 0.8713], ["O", 0.5481, 0.8176, 0.6734], ["O", 0.302, 0.2269, 0.6626], ["Al", 0.0779, 0.5464, 0.6547], ["O", 0.6971, 0.4835, 0.7511], ["Y", 0.9424, 0.3584, 0.5873], ["O", 0.4901, 0.6807, 0.7497], ["O", 0.3396, 0.9179, 0.6209], ["O", 0.5125, 0.1946, 0.7945], ["O", 0.1913, 0.9369, 0.9481], ["O", 0.6931, 0.9632, 0.9447], ["O", 0.8766, 0.9227, 0.8859], ["O", 0.7546, 0.7648, 0.7906], ["O", 0.6173, 0.6566, 0.9741], ["O", 0.5232, 0.0253, 0.4966], ["O", 0.0732, 0.0211, 0.5913], ["Y", 0.1003, 0.6323, 0.5447], ["Y", 0.7873, 0.7521, 0.9235], ["Al", 0.9688, 0.9496, 0.5549], ["O", 0.5771, 0.0805, 0.5857], ["Y", 0.5455, 0.3963, 0.7979], ["O", 0.7219, 0.8414, 0.6052], ["Y", 0.8128, 0.3749, 0.7021], ["O", 0.7305, 0.0092, 0.6826], ["Al", 0.1804, 0.2015, 0.8303], ["O", 0.9923, 0.3379, 0.9565], ["O", 0.3512, 0.3795, 0.9805], ["O", 0.2052, 0.1836, 0.8864], ["O", 0.4851, 0.215, 0.947], ["O", 0.9641, 0.2357, 0.5309], ["O", 0.2216, 0.4685, 0.5487], ["Y", 0.314, 0.914, 0.8301], ["O", 0.3707, 0.8746, 0.4602], ["O", 0.7356, 0.5692, 0.5685], ["Y", 0.3733, 0.5717, 0.5312], ["O", 0.8736, 0.8795, 0.4611], ["O", 0.2327, 0.8621, 0.7653], ["O", 0.935, 0.4059, 0.8559], ["O", 0.1968, 0.3545, 0.8148], ["Al", 0.6907, 0.8714, 0.6594], ["O", 0.8747, 0.8495, 0.9833], ["Y", 0.3621, 0.2033, 0.7398], ["O", 0.5582, 0.5461, 0.4889], ["Y", 0.6262, 0.2758, 0.8989], ["O", 0.3848, 0.9051, 0.8941], ["O", 0.2421, 0.6854, 0.4902], ["O", 0.1376, 0.2095, 0.7291], ["Y", 0.6465, 0.63, 0.7059], ["O", 0.1297, 0.871, 0.8638], ["O", 0.9866, 0.7977, 0.5729], ["Al", 0.6454, 0.6337, 0.5282], ["O", 0.0396, 0.1198, 0.8263], ["O", 0.4889, 0.861, 0.9715], ["O", 0.2033, 0.5613, 0.7509], ["O", 0.7433, 0.0601, 0.7963], ["O", 0.5058, 0.5636, 0.654], ["O", 0.7655, 0.5275, 0.6572], ["Y", 0.8538, 0.6815, 0.6198], ["O", 0.9974, 0.4596, 0.6929], ["Y", 0.4203, 0.0844, 0.6357], ["Y", 0.4252, 0.7376, 0.6212], ["Y", 0.102, 0.1614, 0.6581], ["O", 0.3357, 0.175, 0.5757], ["O", 0.7547, 0.2792, 0.5743], ["O", 0.041, 0.7015, 0.6647], ["Y", 0.9838, 0.5017, 0.9135], ["O", 0.617, 0.5635, 0.8364], ["O", 0.8293, 0.5724, 0.9516], ["O", 0.0037, 0.5428, 0.6027], ["O", 0.6538, 0.2928, 0.6612], ["Y", 0.1058, 0.7324, 0.7337], ["O", 0.2859, 0.2043, 0.4924], ["O", 0.8066, 0.1701, 0.8954], ["O", 0.0502, 0.7053, 0.955], ["O", 0.5241, 0.7123, 0.5552], ["O", 0.7131, 0.7535, 0.498], ["O", 0.7007, 0.3362, 0.836], ["Y", 0.2898, 0.3503, 0.9087], ["O", 0.7843, 0.7698, 0.6886], ["O", 0.99, 0.5393, 0.4978], ["O", 0.3972, 0.3889, 0.4635], ["O", 0.2887, 0.7412, 0.6844], ["O", 0.4137, 0.3923, 0.7442], ["O", 0.0389, 0.9948, 0.5027], ["Al", 0.5868, 0.0624, 0.8118], ["Y", 0.1541, 0.8505, 0.6297], ["Y", 0.0688, 0.0357, 0.9015], ["O", 0.3944, 0.6566, 0.9455], ["Y", 0.5682, 0.7418, 0.8143], ["O", 0.3477, 0.6987, 0.8443], ["Y", 0.8164, 0.52, 0.816], ["Al", 0.8149, 0.184, 0.5323]]}, "definitions": "The barrier for holes is the channel's valence edge less the insulator's, and that for electrons is the insulator's conduction edge less the channel's. By our own rule, the glass's valence edge passes over one filled level for every 20 anions, which in oxides usually puts it 0.2 to 0.7 eV under the highest, and with nitrogen can put it further. Its conduction edge passes over up to as many empty levels that are spread over fewer than ten atoms.", "run_times": ["r²SCAN and HSE06 on the channel's crystal in our DFT code (8 atoms): 120 s on 16 vCPUs (Intel Xeon).", "melt, quench and vibrations of the glass with PET-MAD, 6 runs (100 atoms): 1,628 to 1,835 s each on 4 vCPUs (AMD EPYC, Intel Xeon).", "r²SCAN relaxation of the glass in our DFT code, 6 runs (100 atoms): 88 to 340 s each on 16 vCPUs (AMD EPYC, Intel Xeon).", "levels of the glass in our DFT code, once with HSE06 and twice with dielectric-dependent PBE0, 6 runs (100 atoms): 212 to 380 s each on 16 vCPUs (AMD EPYC, Intel Xeon).", "melt and quench of the insulator on the channel with PET-MAD, 10 runs (219 atoms): 680 to 1,261 s each on 16 vCPUs (AMD EPYC, Intel Xeon).", "r²SCAN relaxation of the stack in our DFT code, 10 runs (219 atoms): 130 to 404 s each on 16 vCPUs (AMD EPYC, Intel Xeon)."]}